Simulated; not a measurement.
{"formula": "Zr4InAlC2", "space_group": "P-6m2", "property": "optical response and colour of a metal", "method": {"name": "r²SCAN", "program": "dft", "known_error": "In our tests on 21 metals, its reflectance near 633 nm missed the measured one by 4 percentage points in the median, but by 19 to 28 in copper, TiN and AuAl₂, and in an earlier test by 38 in VN."}, "notes": ["The spectrum is that of independent particles, without local fields or spin–orbit coupling. The free electrons' damping isn't calculated, but taken as 0.1 eV. The transitions between bands are smeared by 0.1 eV, and their lifetimes, which would smooth peaks and dips, are left out.", "A reflectance is a flat surface's at normal incidence, and the colour is that of its mirror reflection in daylight. They and ε are means over polarisations. The film is free-standing and has that mean ε, and the sunlight is AM1.5G. The sphere is far smaller than the wavelength, and a value for a range is a mean over photon energy.", "The lowest plasmon is taken as the first energy at which ε₁ rises through zero with an ε₂ under 2, or under 5 if that zero is sharp. The strongest peak of energy loss can lie far higher. Over 8 eV ε₁ often grazes zero, so the plasmon can be many eV wide, and another zero could have counted. Its energy hasn't been tested against measurement."], "structure": {"cell": {"a": 3.341, "c": 14.807}, "sites": [["Zr", "2g", 0, 0, 0.3398], ["Zr", "2h", "1/3", "2/3", 0.1707], ["In", "1a", 0, 0, 0], ["Al", "1d", "1/3", "2/3", 0.5], ["C", "2i", "2/3", "1/3", 0.2541]], "relaxed_in": "r²SCAN", "starting_structure": "a calculated one from the Open Quantum Materials Database"}, "values": {"unscreened_plasma_energy_of_free_electrons_eV": 3.83, "least_unscreened_plasma_energy_over_polarisations_eV": 1.72, "polarisation_of_plasmon_and_onset": "across c", "lowest_plasmon_eV": 15.96, "interband_onset_eV": null, "reflectance_percent": {"450 nm": 46, "550 nm": 45, "633 nm": 49, "650 nm": 50}, "permittivity_at_633_nm": {"ε1": 2.9, "ε2": 17}, "interband_ε2": {"0.5 eV": 22, "0.75 eV": 24, "1 eV": 24, "1.25 eV": 17, "1.5 eV": 19, "2 eV": 16, "3 eV": 13, "5 eV": 11}, "colour_CIELAB": {"L*": 74, "a*": 1, "b*": 0, "C*": 1}, "sunlight_absorbed_by_an_opaque_piece_percent": 49, "daylight_through_a_10_nm_film_percent": 28, "width_of_hyperbolic_range_eV": 0.0, "absorption_of_a_small_sphere_in_water_um2_per_um3": {"400 to 700 nm": 15, "700 to 1350 nm": 5.8}, "mean_interband_ε2_from_800_to_2500_nm": 21}, "ground_state": {"method": "r²SCAN", "program": "dft", "energy_above_hull_meV_per_atom": 36, "magnetic_order": "none"}, "notes_on_the_results": {"notes": ["The free electrons' plasma energy is 3.83 eV (4.5 across c and 1.7 along c). The plasmon is given for light polarised across c, where the crystal conducts best. That polarisation's ε₁ first rises through zero at 1.29 eV, but with an ε₂ of 18 that is too damped to count as a plasmon. The lowest zero that is sharp, or has little loss, is the plasmon at 15.96 eV.", "Up to 8 eV, the mean ε₂ of the transitions between bands has a local peak of 12 at 5.3 eV. For light polarised across c, the ε₂ of the transitions between bands is already over 1 at 0.3 eV, the lowest energy that is looked at, so no onset is given. A clear window, in which it stays under 1 just above the plasmon, is looked for only where the plasmon lies under 5 eV.", "The absorption of a small sphere of it in water has no strong, clear peak between 0.5 and 5 eV, but rises to 42 μm² per μm³ by 5 eV. The sphere's plasmon needs ε₁ near −3.5 and a small ε₂.", "From 0.34 eV to 1.29 eV, ε₁ is negative for one polarisation and positive for another, and that is the widest of several such stretches. But to count as hyperbolic it has to be larger in size than ε₂ in both, and no such range is 0.05 eV wide. Within that stretch it comes nearest at 0.57 eV, where ε is −33 + 33i across c and 15 + 27i along c."]}, "run_times": {"this_property": ["r²SCAN single point with independent-particle optics (8 atoms, 507 k-points, 100 bands, k·p interpolation between the k-points): 2.0 min on 4 vCPUs (Intel Xeon)."]}}